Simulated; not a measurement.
{"formula": "CdZnS2", "space_group": "Pmc2_1", "property": "vacancy", "of": {"defect": "S vacancy", "site": ["S", "2b", 0.5, 0.3533, 0.8548], "charge": 0}, "method": {"name": "r²SCAN supercell, relaxed in a fixed cell", "program": "dft", "known_error": "In 25 pure metals the vacancy's energy was 0.3 eV from the measured one on average and up to 1.1 eV off, and five vacancies other than O's in compounds with a gap were 0.2 to 1.1 eV too low; no alloy or metallic compound was checked, and of magnetic compounds only two oxides, whose O vacancies were 0.3 and 0.9 eV too high."}, "notes": ["It is in a supercell of 64 atoms that repeats every 12.4 Å.", "In the compound the chemical potential of S is at most its element's, and wherever it is lower, the vacancy costs less by as much.", "Only the neutral defect was calculated, though in a crystal with a gap a charged one may cost less.", "An element's sites are numbered in the order in which the structure lists them.", "The remaining notes are on the crystal's structure and ground state.", "The gap in r²SCAN is typically 20 to 30% too narrow, by our tests."], "structure": {"cell": {"a": 3.951, "b": 6.937, "c": 6.516}, "sites": [["Cd", "2a", 0, 0.1718, 0], ["Zn", "2b", 0.5, 0.338, 0.4961], ["S", "2a", 0, 0.1803, 0.3903], ["S", "2b", 0.5, 0.3533, 0.8548]], "relaxed_in": "r²SCAN", "starting_structure": "a calculated one from the Alexandria database"}, "values": {"formation_energy_with_its_atom_put_in_its_element_eV": 3.01, "the_same_with_no_atom_moved_eV": 4.07, "element_as": "orthorhombic S₈ (space group Fddd)", "change_of_net_moment_muB": 0.0}, "ground_state": {"method": "r²SCAN", "program": "dft", "energy_above_hull_meV_per_atom": 13, "magnetic_order": "none"}, "notes_on_the_results": {"notes": ["Of the sites that DFT relaxed, the cheapest is S2.", "Relaxing moves the nearest atoms: 2 Zn by between 0.13 Å inwards and 0.51 Å outwards; 2 Cd by 0.65 Å inwards. The distances that shorten by 0.4 Å or more, to under 3.6 Å, are 1 Cd–Cd from 3.95 to 2.84 Å, 2 Cd–Zn from 3.93 to 3.21 Å and 1 S–Zn from 4.18 to 3.59 Å.", "The crystal's gap in r²SCAN is 2.01 eV, and the vacancy leaves no level deep in it, and no free electrons or holes. Its filled levels lie in the valence band or near it, so any electrons that it frees lie that low, which doesn't rule out a deep donor.", "A learned potential (PET-OMat) gave DFT its first guesses, and found no other low minimum by pushing the atoms around this vacancy. From the undistorted crystal, DFT reached the same energy. Also relaxed: S1, 0.22 eV higher (its largest move is Cd's 0.70 Å and its shortest new contact is Cd–Cd at 2.82 Å)."]}, "run_times": {"this_property": ["The learned potential PET-OMat, relaxations of a supercell with a vacancy (63 atoms, 2 defect positions): 43 s on 16 vCPUs (AMD EPYC).", "r²SCAN relaxation in a fixed cell, 5 runs (4 k-points): from 20 s (64 atoms, 4 steps) to 43 s (63 atoms, 9 steps) on 16 vCPUs (AMD EPYC), summing to 2.5 min.", "r²SCAN single point, 9 runs (63 atoms): from 25 s (4 k-points, spin-polarised) to 33 s (16 k-points) on 16 vCPUs (AMD EPYC), summing to 4.1 min.", "r²SCAN single point, 4 runs: from 6 s (8 atoms, 32 k-points) to 44 s (63 atoms, 4 k-points) on 4 vCPUs (AMD EPYC), summing to 1.7 min.", "Together these used 2.1 vCPU-hours.", "Its runs, timed or not, include those on the perfect crystal, but not any shared ones behind its element's energy."]}}